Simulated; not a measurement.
{"material": "amorphous SiO₂/largely crystalline HfO₂ with an oxide layer of 75% Na and 25% Mo", "family": "dipole layers between amorphous silica and largely crystalline hafnia", "design": {"dopant": "Na", "codopant": "Mo", "share": 25}, "added_cations_1e14_per_cm2": {"Mo": 1.81, "Na": 5.44}, "method": "Learned potentials made this structure. NEP89 quenched the two films, and PET-MAD relaxed them, and then, with every mass set to 25 u, melted the middle of the stack at 5000 K, held it at 3200 K for 4.5 ps, cooled it to 1400 K in 9 ps and then to 100 K, and relaxed it. r²SCAN at 500 eV (PAW, Γ point, dipole correction) then relaxed it for up to 12 steps, towards 0.12 eV/Å. Atoms tagged 0 stayed where the potentials put them, and those tagged 2 moved as one body. The undoped stacks' and crystalline oxides' values were calculated beforehand in the DFT code, with the same PAW files. A threshold shift is the vacuum step of a blank, which is the same stack with a layer of HfO₂, less this stack's.", "check_against_measurements": "This method missed its check: for six elements, differences between mean shifts were 0.32 V off, where 0.25 was allowed and predicting no change gives 0.44. That supports a large change's direction, and not its size. The other quantities are unchecked. No measured shift was compared for Mo. No measured shift was compared for Na.", "limits": "There is no silicon channel, gate metal or fixed charge, and the layer was put at the interface by hand. The potentials have no explicit long-range electrostatics. PET-MAD's energies favour large dipoles more than r²SCAN's do, so it probably exaggerates differences between layers. The slab's free faces can set its gap. The melt's height is fixed by an assumed volume for each oxide, which the added thickness mostly repeats.", "note": "This is one small glass. Its step scatters from glass to glass by 0.6 to 1.2 V, depending on the layer, so only the mean of many is a prediction. A state's shares are as the DFT code divides it among the atoms, and another division would give other shares.", "zero_of_the_shifts": "The blank only adds HfO₂ to HfO₂, which should shift nothing, yet its vacuum step lies 0.26 ± 0.05 V from that of the stack with no layer, for an unknown cause. So the zero of these shifts is unsure by about that much, and those from the blank were mostly more negative than the measured ones.", "threshold_shift_of_all_cells_V": {"mean": -1.388, "standard_error": 0.07, "cells": 127, "mean_from_the_stack_with_no_layer": -1.122}, "r2SCAN": {"vacuum_step_hafnia_less_silica_eV": -0.35, "slab_gap_eV": 2.305, "highest_filled_state_shares": {"O": 0.95, "Si": 0.0, "Hf": 0.04, "Na": 0.0, "Mo": 0.0}, "lowest_empty_state_shares": {"O": 0.37, "Si": 0.0, "Hf": 0.03, "Na": 0.01, "Mo": 0.59}, "threshold_shift_V": -0.104, "largest_force_left_eV_per_angstrom": 0.231, "dopants": {"Mo": {"effective_coordination_number": 4.61, "oxygen_bond_angstrom": 1.834, "share_of_its_oxygens_on_Si": 0.2, "share_of_its_oxygens_on_Hf": 0.7}, "Na": {"effective_coordination_number": 4.6, "oxygen_bond_angstrom": 2.398, "share_of_its_oxygens_on_Si": 0.54, "share_of_its_oxygens_on_Hf": 0.54}}, "Si_O_Si_bridges": 44, "oxygens_on_one_Si": 9, "O_O_bonds": 0}, "structure_from_the_learned_potentials": {"cell_angstrom": [10.5, 10.5, 29.0], "elements": "O O Si Si Si O O O Si O O Si O O Si O Si O Si Si O O O O O Si O Si O O O O Si O Si Si O O Si O O O O Si O O O O O O Si O O Si O O O O O O Si O Si O Si Si O O O Si Si O O O O O O O Hf O O Hf O Hf O Hf Hf O Hf O Hf Hf O O Hf O O O Hf O O O O O O Hf O O Hf O O Hf O O Hf O Hf O Hf O Hf Hf Hf O Hf O Hf O O O Hf O O O O O O O O O Hf O O Hf O O O Na Na O Mo O O Na Na Mo Na O Na O O", "tags": "11100011100110011011101000011110000000100010011110101111001111101011100022111121112122111221121122212221122111211111211112212211121212112211111211111111111111111", "positions_angstrom": [[2.045, 9.616, 13.24], [5.592, 4.154, 10.704], [1.248, 6.461, 11.299], [5.177, 0.056, 6.941], [10.236, 8.836, 7.327], [8.065, 0.122, 8.64], [1.673, 4.848, 11.612], [1.659, 10.485, 10.61], [6.848, 3.96, 11.796], [1.141, 4.42, 7.721], [4.697, 5.555, 5.76], [0.757, 3.6, 11.06], [6.41, 6.861, 14.834], [2.021, 5.082, 5.356], [1.091, 3.98, 6.154], [1.589, 6.766, 13.136], [7.647, 1.118, 11.666], [6.965, 6.523, 6.904], [8.766, 9.691, 9.746], [4.987, 5.162, 9.559], [1.138, 6.222, 9.588], [5.476, 10.496, 8.504], [4.94, 9.108, 10.605], [4.266, 1.364, 6.542], [8.49, 2.088, 6.911], [3.159, 6.142, 5.886], [2.283, 10.496, 5.57], [5.111, 0.122, 10.052], [9.938, 4.197, 10.304], [1.652, 2.62, 10.103], [4.831, 7.29, 18.13], [9.384, 10.019, 6.531], [2.674, 8.983, 6.084], [4.204, 9.258, 6.662], [2.622, 1.268, 6.554], [8.585, 3.684, 6.568], [8.774, 4.814, 7.748], [2.877, 6.382, 7.474], [2.268, 1.174, 9.726], [6.706, 0.15, 6.335], [2.934, 7.616, 5.202], [1.292, 8.655, 6.916], [10.419, 9.158, 12.062], [8.154, 0.487, 7.062], [1.854, 2.555, 5.976], [8.84, 0.273, 10.973], [3.379, 4.933, 9.45], [6.23, 7.558, 12.296], [7.865, 5.238, 11.625], [9.471, 7.399, 7.134], [7.298, 10.149, 14.435], [7.084, 4.106, 5.977], [5.549, 6.668, 9.906], [5.631, 7.838, 13.794], [6.191, 0.805, 11.023], [7.54, 8.647, 10.216], [10.009, 3.853, 5.721], [5.543, 4.683, 8.124], [2.041, 7.907, 11.078], [10.087, 6.494, 11.553], [9.117, 5.578, 10.61], [6.154, 3.744, 13.199], [1.504, 9.296, 11.713], [2.164, 1.002, 8.114], [6.113, 7.968, 10.717], [2.068, 5.464, 8.537], [0.364, 2.702, 12.327], [3.846, 1.149, 10.204], [7.815, 2.697, 11.429], [8.352, 6.4, 7.766], [6.032, 5.204, 6.65], [10.206, 9.215, 8.908], [9.385, 3.344, 22.153], [1.879, 10.205, 21.534], [7.604, 1.1, 19.968], [2.167, 1.81, 19.983], [4.063, 7.412, 13.854], [10.459, 0.868, 14.709], [3.322, 8.605, 21.983], [0.076, 8.56, 19.514], [7.676, 4.035, 20.185], [10.377, 9.562, 13.991], [9.964, 8.688, 23.798], [5.991, 3.555, 21.209], [1.91, 1.61, 23.459], [3.091, 1.568, 21.796], [7.598, 0.019, 17.914], [5.136, 5.681, 20.875], [0.559, 2.634, 14.264], [4.139, 3.387, 21.949], [8.696, 1.426, 21.948], [0.44, 10.489, 19.628], [9.506, 0.348, 18.234], [6.82, 4.761, 22.694], [6.022, 0.02, 20.902], [2.878, 2.428, 14.241], [9.776, 7.038, 21.912], [7.222, 7.751, 23.724], [5.947, 6.625, 22.772], [2.132, 10.39, 18.37], [9.89, 10.18, 21.658], [1.514, 3.56, 21.66], [1.991, 8.656, 23.613], [6.776, 2.122, 22.208], [7.232, 6.172, 18.412], [0.636, 6.931, 23.373], [1.733, 6.82, 21.674], [9.161, 6.211, 16.061], [6.128, 7.207, 19.669], [2.47, 5.108, 19.97], [1.902, 5.036, 23.682], [3.601, 1.328, 18.588], [2.872, 3.159, 17.905], [7.558, 0.792, 13.26], [7.454, 6.936, 16.63], [4.798, 10.163, 18.499], [8.729, 5.248, 21.914], [9.713, 3.859, 14.93], [1.108, 3.651, 19.63], [10.116, 1.962, 20.196], [0.863, 6.804, 19.818], [3.033, 5.181, 21.974], [0.522, 3.393, 23.354], [2.906, 8.138, 19.943], [8.392, 8.548, 22.319], [9.906, 1.428, 23.641], [3.478, 8.747, 18.077], [10.25, 5.125, 20.312], [7.359, 2.129, 17.614], [7.389, 10.341, 22.317], [8.568, 2.722, 18.969], [9.926, 5.219, 23.694], [0.664, 8.191, 15.182], [5.406, 8.396, 21.536], [7.484, 6.902, 21.292], [6.931, 9.156, 19.609], [3.952, 6.772, 23.034], [4.317, 0.029, 22.221], [8.456, 9.028, 14.232], [1.058, 6.044, 17.982], [0.12, 4.971, 16.549], [4.856, 1.732, 20.17], [10.168, 3.648, 18.016], [0.698, 10.278, 23.247], [7.233, 0.407, 15.82], [8.465, 6.457, 9.403], [4.502, 4.159, 15.926], [7.497, 2.646, 15.206], [4.179, 2.685, 12.029], [2.128, 5.922, 15.594], [3.292, 2.932, 15.967], [5.829, 9.424, 14.133], [7.764, 8.718, 17.072], [3.559, 5.402, 17.999], [4.842, 5.224, 14.036], [2.25, 7.409, 14.694], [8.731, 6.351, 13.611], [1.482, 3.484, 15.929], [3.71, 10.333, 14.667], [3.999, 1.351, 16.485], [3.096, 8.507, 16.067]]}, "structure_after_r2SCAN": {"cell_angstrom": [10.5, 10.5, 29.0], "elements": "O O Si Si Si O O O Si O O Si O O Si O Si O Si Si O O O O O Si O Si O O O O Si O Si Si O O Si O O O O Si O O O O O O Si O O Si O O O O O O Si O Si O Si Si O O O Si Si O O O O O O O Hf O O Hf O Hf O Hf Hf O Hf O Hf Hf O O Hf O O O Hf O O O O O O Hf O O Hf O O Hf O O Hf O Hf O Hf O Hf Hf Hf O Hf O Hf O O O Hf O O O O O O O O O Hf O O Hf O O O Na Na O Mo O O Na Na Mo Na O Na O O", "tags": "11100011100110011011101000011110000000100010011110101111001111101011100022111121112122111221121122212221122111211111211112212211121212112211111211111111111111111", "positions_angstrom": [[2.007, 9.557, 13.188], [5.524, 4.277, 10.76], [1.232, 6.451, 11.279], [5.177, 0.056, 6.941], [10.236, 8.836, 7.327], [8.065, 0.122, 8.64], [1.622, 4.788, 11.533], [1.638, 10.498, 10.594], [6.83, 4.034, 11.788], [1.141, 4.42, 7.721], [4.697, 5.555, 5.76], [0.651, 3.581, 10.976], [6.354, 7.026, 14.791], [2.021, 5.082, 5.356], [1.091, 3.98, 6.154], [1.623, 6.701, 13.007], [7.632, 1.211, 11.587], [6.965, 6.523, 6.904], [8.779, 9.719, 9.762], [4.995, 5.232, 9.54], [1.124, 6.218, 9.56], [5.476, 10.496, 8.504], [4.909, 9.139, 10.592], [4.266, 1.364, 6.542], [8.49, 2.088, 6.911], [3.159, 6.142, 5.886], [2.283, 10.496, 5.57], [5.089, 0.153, 10.045], [9.875, 4.227, 10.213], [1.636, 2.631, 10.064], [5.044, 7.548, 17.713], [9.384, 10.019, 6.531], [2.674, 8.983, 6.084], [4.204, 9.258, 6.662], [2.622, 1.268, 6.554], [8.585, 3.684, 6.568], [8.774, 4.814, 7.748], [2.877, 6.382, 7.474], [2.256, 1.174, 9.717], [6.706, 0.15, 6.335], [2.934, 7.616, 5.202], [1.292, 8.655, 6.916], [10.374, 9.172, 11.996], [8.154, 0.487, 7.062], [1.854, 2.555, 5.976], [8.851, 0.357, 10.943], [3.386, 4.955, 9.463], [6.201, 7.557, 12.23], [7.84, 5.298, 11.565], [9.471, 7.399, 7.134], [7.222, 10.293, 14.303], [7.084, 4.106, 5.977], [5.551, 6.745, 9.804], [5.599, 7.943, 13.701], [6.211, 0.809, 10.952], [7.545, 8.687, 10.22], [10.009, 3.853, 5.721], [5.543, 4.683, 8.124], [2.003, 7.912, 10.998], [10.082, 6.491, 11.527], [9.096, 5.62, 10.582], [6.307, 3.907, 13.261], [1.459, 9.278, 11.657], [2.164, 1.002, 8.114], [6.105, 8.019, 10.676], [2.068, 5.464, 8.537], [0.222, 2.654, 12.196], [3.828, 1.187, 10.187], [7.735, 2.781, 11.286], [8.352, 6.4, 7.766], [6.032, 5.204, 6.65], [10.206, 9.215, 8.908], [9.446, 3.55, 21.98], [1.94, 10.41, 21.361], [7.653, 1.284, 19.823], [2.208, 1.979, 19.8], [4.031, 7.51, 13.735], [10.496, 0.945, 14.596], [3.383, 8.81, 21.809], [0.242, 8.757, 19.389], [7.726, 4.168, 19.999], [10.326, 9.613, 13.929], [10.025, 8.894, 23.624], [6.063, 3.772, 21.056], [1.971, 1.815, 23.286], [3.152, 1.774, 21.623], [7.554, 0.166, 17.738], [5.134, 5.873, 20.73], [0.534, 2.748, 14.132], [4.2, 3.592, 21.775], [8.758, 1.631, 21.775], [0.492, 10.695, 19.446], [9.499, 0.562, 18.114], [6.882, 4.966, 22.52], [6.07, 0.258, 20.782], [2.739, 2.894, 13.979], [9.837, 7.244, 21.738], [7.284, 7.957, 23.551], [6.008, 6.83, 22.599], [2.209, 10.548, 18.205], [9.951, 10.385, 21.484], [1.576, 3.766, 21.486], [2.052, 8.862, 23.439], [6.8, 2.305, 22.031], [7.255, 6.439, 18.499], [0.698, 7.136, 23.199], [1.794, 7.026, 21.501], [8.872, 6.126, 16.131], [5.984, 7.46, 19.56], [2.464, 5.336, 19.776], [1.964, 5.241, 23.509], [3.626, 1.537, 18.347], [2.914, 3.385, 17.776], [7.511, 0.973, 13.188], [7.28, 7.139, 16.675], [4.861, 10.442, 17.938], [8.791, 5.454, 21.74], [9.802, 4.163, 14.634], [1.161, 3.795, 19.449], [10.176, 2.164, 20.05], [0.85, 6.913, 19.657], [3.095, 5.386, 21.8], [0.583, 3.598, 23.18], [3.298, 8.349, 19.748], [8.454, 8.753, 22.146], [9.967, 1.633, 23.468], [3.581, 8.968, 17.811], [10.262, 5.297, 20.148], [7.359, 2.296, 17.432], [7.451, 10.547, 22.144], [8.609, 2.846, 18.772], [9.987, 5.424, 23.52], [0.555, 8.095, 15.009], [5.468, 8.602, 21.362], [7.512, 7.14, 21.113], [6.789, 9.418, 19.378], [4.013, 6.977, 22.861], [4.379, 0.234, 22.047], [8.401, 9.21, 14.108], [1.03, 6.254, 17.784], [0.066, 5.159, 16.401], [4.864, 1.858, 19.957], [10.19, 3.835, 17.882], [0.759, 10.483, 23.074], [7.071, 0.51, 15.701], [8.448, 6.503, 9.381], [4.483, 4.331, 15.828], [7.242, 2.799, 15.135], [3.536, 3.319, 11.582], [2.191, 5.956, 15.472], [3.185, 3.184, 15.767], [5.776, 9.549, 13.935], [7.936, 8.879, 16.943], [3.542, 5.649, 17.723], [4.874, 5.341, 13.952], [2.223, 7.454, 14.555], [8.592, 5.985, 13.718], [1.342, 3.474, 15.924], [3.673, 10.44, 14.467], [3.81, 1.563, 16.16], [2.998, 8.618, 15.879]]}, "run_times": ["melt and quench of 2 cells with the learned potential PET-MAD, 64 runs (161 atoms): 1,928 to 7,036 s each on 4 vCPUs (AMD EPYC, Intel Xeon).", "r²SCAN relaxation, 127 runs (161 atoms): 103 to 718 s each on 16 vCPUs (AMD EPYC, Intel Xeon).", "HSE06 single point, 4 runs (161 atoms): 745 to 790 s each on 16 vCPUs (AMD EPYC, Intel Xeon)."]}